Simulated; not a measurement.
{"formula": "Zn4MnTe4Se", "space_group": "I-4", "property": "infrared spectrum", "method": {"name": "r²SCAN+rVV10, from the harmonic vibrations at Γ and the Born charges, with those charges from Berry phases, and with the electronic permittivity in PBEsol+U (U = 3.9 eV on Mn)", "program": "dft", "known_error": "In our tests of r²SCAN on 200 measured infrared and Raman lines of 41 crystals, half of the frequencies were within 1.6% and nine in ten within 7%, soft ones worst, but no intensity was compared with a measurement; none of those tests was on a magnet."}, "notes": ["By symmetry, the optical modes are 6A, seen in Raman spectra alone; and 7B + 7E, seen in both Raman and infrared spectra.", "Only a few kinds of bond are examined in naming a mode's motion, so it may also stretch others.", "The lines are at their harmonic, transverse frequencies. Stability away from Γ wasn't calculated. Intensities are areas, averaged over directions and for a mole of the formula as it's written. A relative one has the largest as 100, and is null where symmetry forbids the line. Brackets give the direction of the field that is absorbed. Only the main shares of the kinetic energy are given.", "The values leave out spin–orbit coupling.", "The remaining notes are on the crystal's structure and ground state.", "Without a U, the gap in r²SCAN+rVV10 of a compound with moments on an open d shell can be several times too narrow.", "With spin–orbit coupling a gap in r²SCAN+rVV10 is usually too narrow, so it needn't be nearer the real one than the gap without.", "r²SCAN+rVV10 can choose the wrong magnetic order, or give one to a crystal that really has none."], "caution": "Some of these results are doubtful; see the notes after them.", "values": {"infrared_active_lines": 14, "strongest_line_cm-1": 177, "its_intensity_km_per_mol": 441, "total_intensity_km_per_mol": 1442, "highest_polar_longitudinal_frequency_cm-1": 220, "lines": [{"frequency_cm-1": 62, "symmetry": "B (∥ c)", "relative_intensity": 0, "raman_active": true, "kinetic_energy": "Te 56%, Zn 35%"}, {"frequency_cm-1": 62, "symmetry": "A", "relative_intensity": null, "raman_active": true, "kinetic_energy": "Zn 50%, Te 50%"}, {"frequency_cm-1": 65, "symmetry": "E (⊥ c)", "relative_intensity": 0, "raman_active": true, "kinetic_energy": "Te 53%, Zn 24%, Mn 19%"}, {"frequency_cm-1": 75, "symmetry": "B (∥ c)", "relative_intensity": 0, "raman_active": true, "kinetic_energy": "Zn 37%, Te 35%"}, {"frequency_cm-1": 75, "symmetry": "A", "relative_intensity": null, "raman_active": true, "kinetic_energy": "Te 53%, Zn 47%"}, {"frequency_cm-1": 75, "symmetry": "E (⊥ c)", "relative_intensity": 0, "raman_active": true, "kinetic_energy": "Zn 49%, Te 38%"}, {"frequency_cm-1": 121, "symmetry": "A", "relative_intensity": null, "raman_active": true, "kinetic_energy": "Te 92%"}, {"frequency_cm-1": 136, "symmetry": "B (∥ c)", "relative_intensity": 0, "raman_active": true, "kinetic_energy": "Te 61%, Se 20%, Zn 18%"}, {"frequency_cm-1": 136, "symmetry": "E (⊥ c)", "relative_intensity": 1, "raman_active": true, "kinetic_energy": "Te 54%, Zn 25%, Se 20%"}, {"frequency_cm-1": 170, "symmetry": "E (⊥ c)", "relative_intensity": 10, "raman_active": true, "kinetic_energy": "Zn 72%, Te 26%", "motion": "stretches Zn–Te"}, {"frequency_cm-1": 171, "symmetry": "B (∥ c)", "relative_intensity": 18, "raman_active": true, "kinetic_energy": "Zn 79%, Te 18%", "motion": "stretches Zn–Te"}, {"frequency_cm-1": 172, "symmetry": "A", "relative_intensity": null, "raman_active": true, "kinetic_energy": "Zn 65%, Te 35%", "motion": "stretches Zn–Te"}, {"frequency_cm-1": 174, "symmetry": "B (∥ c)", "relative_intensity": 26, "raman_active": true, "kinetic_energy": "Zn 60%, Te 39%", "motion": "stretches Zn–Te"}, {"frequency_cm-1": 177, "symmetry": "E (⊥ c)", "relative_intensity": 100, "raman_active": true, "kinetic_energy": "Zn 59%, Te 40%", "motion": "stretches Zn–Te"}, {"frequency_cm-1": 177, "symmetry": "A", "relative_intensity": null, "raman_active": true, "kinetic_energy": "Zn 61%, Te 39%", "motion": "stretches Zn–Te"}, {"frequency_cm-1": 185, "symmetry": "A", "relative_intensity": null, "raman_active": true, "kinetic_energy": "Zn 69%, Te 31%", "motion": "stretches Zn–Te"}, {"frequency_cm-1": 199, "symmetry": "B (∥ c)", "relative_intensity": 58, "raman_active": true, "kinetic_energy": "Mn 53%, Te 19%"}, {"frequency_cm-1": 200, "symmetry": "E (⊥ c)", "relative_intensity": 79, "raman_active": true, "kinetic_energy": "Mn 41%, Se 22%, Zn 20%"}, {"frequency_cm-1": 205, "symmetry": "E (⊥ c)", "relative_intensity": 27, "raman_active": true, "kinetic_energy": "Se 32%, Mn 29%, Zn 22%", "motion": "stretches Zn–Se"}, {"frequency_cm-1": 207, "symmetry": "B (∥ c)", "relative_intensity": 7, "raman_active": true, "kinetic_energy": "Se 40%, Zn 28%, Mn 17%", "motion": "stretches Zn–Se"}]}, "structure": {"cell": {"a": 9.534, "c": 6.04}, "sites": [["Zn", "8g", 0.0953, 0.3108, 0.4849], ["Mn", "2a", 0, 0, 0], ["Te", "8g", 0.1028, 0.7927, 0.7426], ["Se", "2c", 0, 0.5, 0.25]], "relaxed_in": "r²SCAN+rVV10", "starting_structure": "a calculated one, made by putting other elements into a structure from the Materials Project or the Crystallography Open Database and relaxing it with the learned potential PET-OMat"}, "ground_state": {"method": "r²SCAN+rVV10", "program": "dft", "energy_above_hull_meV_per_atom": 38, "magnetic_order": "antiferromagnetic"}, "notes_on_the_results": {"notes": ["Those differ slightly, which adds to the error of any difference between the runs, and can by itself fail a check.", "HSE06 gave no electronic permittivity. The response to a field didn't converge with the k-points of our usual mesh, and no finer one was run. So PBEsol stood in for HSE06, with a U of 3.9 eV on Mn. In our tests PBEsol+U's value was 8 to 34% above HSE06's in seven magnets, and 81% in one with a narrow gap, so it doesn't compare well with another crystal's in HSE06.", "The Born charges, as means over directions and each element's atoms, are 2.05 for Zn, 1.70 for Mn, −1.89 for Te and −2.35 for Se.", "The remaining notes are on the crystal's structure and ground state.", "The ground state's band edges weren't searched for again with spin–orbit coupling, so its gap with that may be too wide."]}, "run_times": {"this_property": ["r²SCAN+rVV10 finite-difference Γ-point phonons with their ground state (20 atoms, 24 k-points, spin-polarised): 6.9 min on 16 vCPUs (Intel Xeon).", "r²SCAN+rVV10 single point with Berry-phase polarisation, 17 runs (20 atoms, 45 k-points, spin-polarised): 15 s to 2.6 min each on 16 vCPUs, summing to 15 min.", "HSE06 single point (20 atoms, 8 k-points, spin-polarised): 35 s on 16 vCPUs (AMD EPYC).", "HSE06 DFPT permittivity and Born charges with their ground state (20 atoms, 8 k-points, spin-polarised): 16 min on 32 vCPUs (AMD EPYC).", "PBEsol+U single point (20 atoms, 16 k-points, spin-polarised): 22 s on 4 vCPUs (AMD EPYC).", "PBEsol+U single point (20 atoms, 72 k-points, spin-polarised): 13 s on 16 vCPUs (Intel Xeon).", "PBEsol+U single point with band energies, 2 runs (20 atoms, 72 k-points, spin-polarised): 12 s (bands at 3 k-points) and 25 s (bands at 38 k-points) on 16 vCPUs (AMD EPYC).", "PBEsol+U DFPT permittivity and Born charges with their ground state (20 atoms, 8 k-points, spin-polarised): 4.5 min on 16 vCPUs (Intel Xeon).", "PBEsol+U DFPT permittivity and Born charges with their ground state (20 atoms, 54 k-points, 128-point k-mesh for the density and further k-points of its own for the field's response, spin-polarised): 3.3 min on 32 vCPUs (Intel Xeon).", "Together these used 18 vCPU-hours."]}}